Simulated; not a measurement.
{"formula": "BaFeBP2O9", "space_group": "P-1", "property": "electric field gradients and quadrupole couplings", "method": {"name": "r²SCAN+U (U = 2.5 eV on Fe)", "program": "dft", "known_error": "In our tests on 74 crystals, none a known magnet or with a U, 83 quadrupole couplings lay typically 10% from the measured ones, but small ones can be far off, and in four salts with nearly degenerate d orbitals Fe's Mössbauer splittings were mostly 1.6 to 3 times too large."}, "notes": ["The gradients are for atoms at rest. Vzz is the tensor's principal value of largest size. A coupling is the size of eQVzz/h, for the isotope's tabulated quadrupole moment Q (Stone, IAEA, INDC(NDS)-0833, 2021). A site's number counts its element's sites in the structure's order.", "The gradients are those of the magnetic state, whose order, uneven filling of the orbitals or slight distortion can give a site a gradient or an asymmetry that the structure's symmetry forbids. Where it makes a site's atoms differ, the largest is given. An NQR line leaves out the hyperfine field of that order, which would split it.", "The remaining notes are on the crystal's structure and ground state.", "In our tests on oxides, the gap in r²SCAN with a U missed measured ones by 0.5 eV on average, and was about as often too wide as too narrow.", "r²SCAN+U can choose the wrong magnetic order, or give one to a crystal that really has none."], "caution": "Some of these results are doubtful; see the notes after them.", "values": {"sites": {"Ba": {"Vzz_1e21_V_per_m2": 7.32, "asymmetry": 0.77, "isotope": "137Ba", "quadrupole_coupling_size_MHz": 41.8, "highest_NQR_line_MHz": 22.9}, "Fe": {"Vzz_1e21_V_per_m2": -12.0, "asymmetry": 0.12}, "B": {"Vzz_1e21_V_per_m2": -1.27, "asymmetry": 0.49, "Vzz_axis": "towards a neighbouring O", "isotope": "11B", "quadrupole_coupling_size_MHz": 1.25, "highest_NQR_line_MHz": 0.647}, "P1": {"Vzz_1e21_V_per_m2": 2.01, "asymmetry": 0.57}, "P2": {"Vzz_1e21_V_per_m2": 1.75, "asymmetry": 0.81}, "O1": {"Vzz_1e21_V_per_m2": 9.36, "asymmetry": 0.43, "isotope": "17O", "quadrupole_coupling_size_MHz": 5.79, "highest_NQR_line_MHz": 1.68}, "O2": {"Vzz_1e21_V_per_m2": 8.83, "asymmetry": 0.4, "isotope": "17O", "quadrupole_coupling_size_MHz": 5.46, "highest_NQR_line_MHz": 1.59}, "O3": {"Vzz_1e21_V_per_m2": 6.72, "asymmetry": 0.17, "isotope": "17O", "quadrupole_coupling_size_MHz": 4.16, "highest_NQR_line_MHz": 1.24}, "O4": {"Vzz_1e21_V_per_m2": 11.5, "asymmetry": 0.42, "isotope": "17O", "quadrupole_coupling_size_MHz": 7.09, "highest_NQR_line_MHz": 2.06}, "O5": {"Vzz_1e21_V_per_m2": 9.05, "asymmetry": 0.11, "isotope": "17O", "quadrupole_coupling_size_MHz": 5.6, "highest_NQR_line_MHz": 1.68}, "O6": {"Vzz_1e21_V_per_m2": 11.6, "asymmetry": 0.4, "isotope": "17O", "quadrupole_coupling_size_MHz": 7.15, "highest_NQR_line_MHz": 2.08}, "O7": {"Vzz_1e21_V_per_m2": 9.26, "asymmetry": 0.38, "isotope": "17O", "quadrupole_coupling_size_MHz": 5.73, "highest_NQR_line_MHz": 1.67}, "O8": {"Vzz_1e21_V_per_m2": 11.3, "asymmetry": 0.52, "isotope": "17O", "quadrupole_coupling_size_MHz": 7.01, "highest_NQR_line_MHz": 2.01}, "O9": {"Vzz_1e21_V_per_m2": 8.42, "asymmetry": 0.27, "isotope": "17O", "quadrupole_coupling_size_MHz": 5.21, "highest_NQR_line_MHz": 1.54}}}, "structure": {"cell": {"a": 5.289, "b": 8.037, "c": 8.21, "alpha": 88.62, "beta": 87.95, "gamma": 79.77}, "sites": [["Ba", "2i", 0.2278, 0.1338, 0.3089], ["Fe", "2i", 0.2223, 0.2104, 0.8062], ["B", "2i", 0.3741, 0.5436, 0.7386], ["P", "2i", 0.2771, 0.8132, 0.9444], ["P", "2i", 0.2992, 0.705, 0.4261], ["O", "2i", 0.0051, 0.7847, 0.9908], ["O", "2i", 0.0489, 0.8115, 0.3669], ["O", "2i", 0.2127, 0.4369, 0.7937], ["O", "2i", 0.2375, 0.6637, 0.6074], ["O", "2i", 0.254, 0.9501, 0.8071], ["O", "2i", 0.3715, 0.5369, 0.3348], ["O", "2i", 0.4221, 0.8576, 0.0887], ["O", "2i", 0.4462, 0.6545, 0.865], ["O", "2i", 0.4853, 0.1896, 0.5855]], "relaxed_in": "r²SCAN+U (U = 2.5 eV on Fe)", "starting_structure": "a calculated one from the Alexandria database"}, "ground_state": {"method": "r²SCAN+U", "program": "dft", "energy_above_hull_meV_per_atom": 23, "magnetic_order": "antiferromagnetic"}, "notes_on_the_results": {"notes": ["By Löwdin's projections, B's p orbital along the axis of Vzz holds 0.61 electrons, and the two across it 0.57 each on average. These counts move charge from anions to cations, so they compare only between sites with like neighbours, and to about 0.03 electron. In our tests an imbalance of under 0.2 electron followed the gradient poorly.", "Where the asymmetry is near 1, Vzz's sign and axis say little."]}, "run_times": {"this_property": ["r²SCAN+U single point with electric field gradients (56 atoms, 64 k-points, spin-polarised): 2.9 min on 16 vCPUs (AMD EPYC).", "r²SCAN+U single point (56 atoms, 64 k-points, spin-polarised): 2.5 min on 16 vCPUs (AMD EPYC).", "Together these used 87 vCPU-minutes."]}}